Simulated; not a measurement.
{"formula": "YTi2TaO8", "space_group": "C2/m", "property": "band gap under pressure", "method": {"name": "r²SCAN, from cells of slightly less and more volume with the shape and atoms relaxed, at 0 K", "program": "dft", "known_error": "In our tests of r²SCAN on nine mostly stiff crystals without moments, the gap's dE/d ln V was on average 1.0 eV from the measured one and its dE/dP 7 meV per GPa, though a soft crystal's error per GPa can be many times that."}, "notes": ["The slopes leave out spin–orbit coupling, which can change them.", "The remaining notes are on the crystal's structure and ground state.", "The gap in r²SCAN is typically 20 to 30% too narrow, by our tests."], "structure": {"cell": {"a": 6.847, "b": 6.554, "c": 6.383, "beta": 91.8}, "sites": [["Y", "2a", 0, 0, 0], ["Ti", "4i", 0.4675, 0, 0.7521], ["Ta", "2c", 0, 0, 0.5], ["O", "4i", 0.296, 0, 0.5141], ["O", "4i", 0.3232, 0, 0.9866], ["O", "8j", 0.001, 0.2073, 0.7235]], "relaxed_in": "r²SCAN", "starting_structure": "a calculated one from the Alexandria database"}, "values": {"gap_slope_with_pressure_meV_per_GPa": -23.8, "gap_slope_with_log_volume_eV": 3.17, "least_direct_gap_slope_with_log_volume_eV": 1.15, "hydrostatic_bulk_modulus_GPa": 133}, "ground_state": {"method": "r²SCAN", "program": "dft", "energy_above_hull_meV_per_atom": 98, "band_gap_eV": 2.8, "band_gap_with_spin_orbit_eV": 2.8, "magnetic_order": "none"}, "notes_on_the_results": {"notes": ["With 2% less and more volume (steps of 0.02 in ln V), and the shape and atoms relaxed, the pressure changes by +3.05 and −2.28 GPa, which is a bulk modulus of 133 GPa. Each 1% of volume changes a by 0.56%, b by 0.07% and c by 0.38%, and the angles too.", "The r²SCAN gap changes by −62 meV when squeezed and by +65 meV when stretched, so dE/d ln V is 3.17 eV and dE/dP is −23.8 meV per GPa.", "The least direct gap changes by −24 meV when squeezed and by +22 meV when stretched, so its dE/d ln V is 1.15 eV and its dE/dP is −8.7 meV per GPa."]}, "run_times": {"this_property": ["r²SCAN relaxation in a fixed cell, 9 runs (12 atoms, 256 k-points): from 8 s (5 steps) to 20 s (6 steps) on 16 vCPUs, summing to 2.2 min.", "r²SCAN single point with band energies, 3 runs (12 atoms, 64 k-points, bands at 78 k-points): 11 to 12 s each on 4 vCPUs (Intel Xeon), summing to 34 s.", "Together these used 37 vCPU-minutes."]}}